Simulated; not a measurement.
{"formula": "Cs3SrAg2(SCN)7", "space_group": "I-42m", "property": "spin–orbit splittings at the band edges", "method": {"name": "r²SCAN with spin–orbit coupling", "program": "dft", "known_error": "In our tests on 11 semiconductors with no atom heavier than tellurium, r²SCAN's split-off energies were typically 5% under the measured ones (in Carrier and Wei, arXiv:cond-mat/0403409), while its gaps are usually too narrow, and its spin splittings have had only one test against measurement (Sakano et al., arXiv:1205.3005)."}, "notes": ["The bands, and so the gap, were made self-consistent with spin–orbit coupling, with no atom moved.", "Coordinates of k are in the reciprocal axes of the conventional cell.", "The remaining notes are on the crystal's structure and ground state.", "r²SCAN puts Cu's and Ag's filled d levels too high, so such a compound's gap is typically 0.6 to 1.1 eV too narrow, and can close."], "values": {"r²SCAN_gap_without_the_coupling_eV": 3.77, "r²SCAN_gap_with_the_coupling_eV": 3.76, "valence_top_at": "Γ", "conduction_bottom_at": "zone-boundary point k = (0.5, 0.5, 0)", "valence_spin_splitting_meV": 0, "valence_spin_splitting_coefficient_α_eV_Å": "under 0.05", "conduction_spin_splitting_meV": 0, "conduction_spin_splitting_coefficient_α_eV_Å": "under 0.05"}, "structure": {"cell": {"a": 11.103, "c": 20.2}, "sites": [["Cs", "4c", 0, 0.5, 0], ["Cs", "8i", 0.2353, 0.2353, 0.2053], ["Ag", "8i", 0.1556, 0.1556, 0.9069], ["Sr", "4e", 0, 0, 0.4038], ["C", "4e", 0, 0, 0.2095], ["C", "8i", 0.2029, 0.2029, 0.5084], ["C", "16j", 0.0627, 0.3131, 0.3538], ["N", "4e", 0, 0, 0.2674], ["N", "8i", 0.1305, 0.1305, 0.4948], ["N", "16j", 0.0044, 0.2324, 0.6394], ["S", "4e", 0, 0, 0.1277], ["S", "8i", 0.1954, 0.1954, 0.0286], ["S", "16j", 0.0737, 0.3438, 0.8447]], "relaxed_in": "r²SCAN", "starting_structure": "a calculated one from the Open Quantum Materials Database"}, "ground_state": {"method": "r²SCAN", "program": "dft", "energy_above_hull_meV_per_atom": 138, "magnetic_order": "none"}, "notes_on_the_results": {"notes": ["Without the coupling, neither edge is a threefold level that lies clear of the other bands, so no split-off energy is given.", "Spins at the valence edge: the band's two branches lie within 1 meV of each other. Near Γ they have no splitting that is linear in k, or one with a coefficient under 0.05 eV Å. The fit gives about 0.041, which is too small to be resolved here.", "Spins at the conduction edge: the band's two branches lie within 1 meV of each other. Near the zone-boundary point k = (0.5, 0.5, 0) they have no splitting that is linear in k, or one with a coefficient under 0.05 eV Å. The fit gives about 0.007, which is too small to be resolved here."]}, "run_times": {"this_property": ["r²SCAN+SOC single point with band energies (54 atoms, 2×2×2 k-mesh, with a search for the band edges over many further k-points): 5.7 min on 16 vCPUs (Intel Xeon)."]}}